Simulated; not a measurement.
{"film": "amorphous In–Ga–Zn oxide (In:Ga:Zn = 2:1:1)", "defect": "an oxygen vacancy", "method": "Plane-wave PAW DFT in VASP 6.6.1, with the potentials In_d, Ga_d_GW, Zn, O and H, at 450 eV, in a periodic amorphous cell of about 72 metal atoms, made self-consistent at the one k-point (¼, ¼, ¼). Each run begins with a rough one in PBEsol, which in a charged cell gives a BRMIX warning, as it starts from neutral atoms. Every run is a single point at a structure that r²SCAN relaxed in our DFT code, in a cell that a learned potential had quenched. A defect's structure is a minimum from a search about one site. It needn't be the lowest there, nor its charge the stable one. The cell has one defect for about 100 O, and a uniform background cancels any charge. Its O are matched to the perfect film's by the least movement, which also names any vacant site, and a distance from the defect is from the nearest of that site and its H. The O K edge is the absorption of X-rays by one O's 1s electron, in the dipole approximation, as the mean of three polarisations. The cell is made self-consistent, without spin, with a whole 1s electron or half of one taken from that O and from the cell, in the meta-GGA r²SCAN or LAK. With that density held, the empty levels are found at four special k-points. A line's energy is its level, plus the cost in total energy of the whole hole in the same functional, plus one constant for each method, which puts crystalline ZnO's highest peak at 537.6 eV, the median of seven published spectra, which span 1.1 eV. Lines are Gaussians, 1 eV wide at half height, and there are no vibrations or excitations of a second electron. Everything is for 528 to 548 eV. The edge is where the cross-section first reaches 0.25 Mb, the mean energy is weighted by it, and a peak is a maximum that stands out by 3% of the highest. An initial-state shift is the depth of r²SCAN's 1s level with no hole, less the mean in the perfect cell. For that, the levels of the half of the atoms that lie furthest from the defect are aligned with the perfect cell's. The O is the hydroxyl's, or at a vacancy the one within 4 Å whose level the vacancy changes most, up or down. It's compared with the O at the same site of the perfect film. A film's spectrum would be the mean over all its O. In, Ga and Zn count as bonded to O within 2.65, 2.35 and 2.5 Å, and to H within 2.45, 2.2 and 2.25, and H to O within 1.3.", "film's_making": "The film is modelled by 8 cubic, periodic and stoichiometric cells of 171 atoms, with no surface and no hydrogen of their own. A learned potential cooled each from a melt, at 10 K/ps from 1,900 to 700 K, at no pressure. r²SCAN relaxed the cells to zero pressure, though a cube keeps a shear stress of about 1 GPa, and aged them: it put a vacancy (neutral, and +2) or a proton at each O, or a hydride beside each metal atom, relaxed, undid that and relaxed again, and kept any form that was over 0.04 eV lower with no O–O or metal–metal bond. A wider search can still find lower ones. A sputtered or ALD film isn't made so, and its structure may differ.", "known_errors": "At three sites in r²SCAN with a whole hole, a 3×3×3 mesh in place of the four k-points changed the cross-section by 1% on average, and moved the edge and peaks by at most 0.1 eV, though a faint peak can come or go. No larger cell was tried, and no second code has repeated a spectrum.", "lab_check": "Six measured peaks of crystalline β-Ga₂O₃, In₂O₃ and Mg(OH)₂ were compared with our nearest ones. On the scale that we had fixed beforehand, from the highest peaks of ZnO and MgO, r²SCAN's with a whole hole were 1.0 eV off on average, or 30% of the peaks' spacing, which misses our bar of 15%. That matched different peaks of MgO, so after seeing the spectra we set the scale here on ZnO alone. On it the miss is 0.5 eV (15%) with a whole hole in either functional, which is no fresh test. Half a hole does as well on the oxides, but gives no separate first peak in the hydroxide. The heights weren't checked, and we found no measured spectrum of a film like these or of a defect.", "series": "O K edges: oxygen vacancies in amorphous In–Ga–Zn oxide (In:Ga:Zn = 2:1:1)", "cell": {"name": "cell 6, site 99", "atoms_with_no_defect": "In36 Ga18 Zn18 O99", "side_Å": 13.0, "film's_density_g/cm³": 6.1}, "charge": "0", "metals_about_the_vacant_site_in_the_perfect_film": "In2Ga", "atoms_within_4_Å_of_the_defect_or_described_below,_by_their_numbers_in_this_cell,_xyz_in_Å": "the vacant site: 0.00 0.00 0.00; Ga 36: -1.12 1.19 -0.07; In 33: 1.63 0.31 -0.26; In 8: -1.06 -1.45 -1.34; O 153: -2.29 0.23 -1.21; O 144: -1.98 1.46 1.51; O 122: -0.62 2.83 -0.77; O 117: -0.17 -0.13 -3.02; O 124: 0.77 -2.53 -1.68; O 163: 2.83 -1.54 -0.41; O 155: -1.28 -1.51 2.84; O 83: 3.28 0.42 1.10; O 94: 2.29 2.59 -0.54; O 95: 2.61 0.52 -2.27; O 105: -2.46 -2.78 -0.43; O 160: 1.87 -1.44 2.92; Zn 58: 0.90 3.71 0.26; In 21: 1.79 -1.20 -3.24; Ga 51: 2.14 -3.24 -0.31", "O": "atom 153", "is": "the most changed O within 4 Å", "neighbours_(and_how_many_O_each_metal_has)": "Ga at 1.89 Å (3 O), Zn at 1.98 Å (4 O), In at 2.09 Å (5 O)", "from_the_defect_Å": 2.6, "in_the_perfect_film": "Ga at 1.86 Å (4 O), Zn at 1.92 Å (4 O), In at 2.14 Å (6 O)", "moved_from_there_Å": 0.13, "initial-state_shift_in_r²SCAN_eV": 0.28, "of_which_the_change_from_the_perfect_film_eV": 0.41, "absorption_in_the_perfect_film": {"cross-section_in_Mb_at_every_0.5_eV_from_528_eV": {"r²SCAN, whole hole": "0.00 0.00 0.00 0.00 0.00 0.01 0.04 0.11 0.27 0.55 0.79 0.88 0.80 0.70 0.72 0.88 0.91 0.75 0.77 0.93 0.89 0.75 0.66 0.60 0.51 0.45 0.46 0.46 0.40 0.38 0.39 0.35 0.34 0.33 0.33 0.35 0.33 0.31 0.30 0.32 0.35", "r²SCAN, half a hole": "0.00 0.00 0.00 0.00 0.01 0.04 0.08 0.17 0.32 0.52 0.69 0.75 0.69 0.66 0.78 0.95 0.91 0.85 1.00 1.09 1.05 0.98 0.92 0.79 0.67 0.66 0.66 0.57 0.52 0.51 0.45 0.41 0.40 0.41 0.43 0.40 0.37 0.35 0.36 0.38 0.38", "LAK, whole hole": "0.00 0.00 0.00 0.00 0.00 0.01 0.04 0.13 0.31 0.58 0.78 0.85 0.78 0.69 0.72 0.86 0.88 0.74 0.75 0.90 0.85 0.71 0.63 0.60 0.51 0.43 0.44 0.45 0.40 0.38 0.38 0.34 0.33 0.32 0.32 0.34 0.32 0.30 0.30 0.32 0.34"}, "peaks_in_eV_(and_Mb)": {"r²SCAN, whole hole": "533.5 (0.88), 535.8 (0.93), 537.6 (0.94)", "r²SCAN, half a hole": "533.4 (0.75), 535.6 (0.96), 537.5 (1.09)", "LAK, whole hole": "533.4 (0.85), 535.8 (0.90), 537.6 (0.91)"}, "edge_eV": {"r²SCAN, whole hole": 531.94, "r²SCAN, half a hole": 531.79, "LAK, whole hole": 531.87}, "mean_energy_eV": {"r²SCAN, whole hole": 538.46, "r²SCAN, half a hole": 538.78, "LAK, whole hole": 538.43}}, "absorption_with_the_defect": {"cross-section_in_Mb_at_every_0.5_eV_from_528_eV": {"r²SCAN, whole hole": "0.00 0.00 0.00 0.00 0.01 0.07 0.27 0.45 0.59 0.65 0.65 0.66 0.60 0.54 0.62 0.81 0.80 0.69 0.70 0.89 0.90 0.72 0.56 0.53 0.48 0.42 0.43 0.46 0.43 0.42 0.42 0.38 0.34 0.32 0.32 0.35 0.35 0.35 0.35 0.37 0.40", "r²SCAN, half a hole": "0.00 0.00 0.00 0.00 0.03 0.16 0.41 0.57 0.63 0.64 0.66 0.67 0.62 0.59 0.72 0.83 0.78 0.73 0.89 1.09 1.09 0.92 0.80 0.70 0.57 0.55 0.58 0.54 0.52 0.54 0.50 0.42 0.38 0.38 0.41 0.41 0.39 0.39 0.40 0.43 0.44", "LAK, whole hole": "0.00 0.00 0.00 0.00 0.01 0.09 0.28 0.45 0.59 0.64 0.66 0.66 0.58 0.53 0.63 0.79 0.76 0.66 0.69 0.89 0.88 0.67 0.53 0.52 0.48 0.41 0.41 0.44 0.42 0.41 0.41 0.36 0.33 0.32 0.32 0.34 0.34 0.33 0.34 0.36 0.39"}, "peaks_in_eV_(and_Mb)": {"r²SCAN, whole hole": "533.3 (0.67), 535.7 (0.83), 537.7 (0.93), 541.5 (0.46)", "r²SCAN, half a hole": "533.3 (0.67), 535.5 (0.83), 537.7 (1.12), 540.9 (0.58)", "LAK, whole hole": "533.2 (0.67), 535.6 (0.80), 537.7 (0.92), 541.5 (0.44)"}, "edge_eV": {"r²SCAN, whole hole": 530.96, "r²SCAN, half a hole": 530.68, "LAK, whole hole": 530.92}, "mean_energy_eV": {"r²SCAN, whole hole": 538.4, "r²SCAN, half a hole": 538.49, "LAK, whole hole": 538.36}}, "change_from_the_perfect_film_eV": {"edge": {"r²SCAN, whole hole": -0.98, "r²SCAN, half a hole": -1.11, "LAK, whole hole": -0.94}, "mean energy": {"r²SCAN, whole hole": -0.07, "r²SCAN, half a hole": -0.29, "LAK, whole hole": -0.07}}, "run_times": ["r²SCAN ground state, with core levels and field gradients, in VASP, 2 runs (170 to 171 atoms): 618 to 719 s each on 16 vCPUs (AMD EPYC, Intel Xeon).", "r²SCAN single point with a core hole, and its absorption at that density, in VASP, 2 runs (170 to 171 atoms): 2,030 to 2,867 s each on 16 vCPUs (AMD EPYC).", "r²SCAN single point with half a core hole, and its absorption at that density, in VASP, 2 runs (170 to 171 atoms): 2,118 to 2,196 s each on 16 vCPUs (AMD EPYC).", "LAK single point with a core hole, and its absorption at that density, in VASP, 2 runs (170 to 171 atoms): 2,623 to 3,637 s each on 16 vCPUs (AMD EPYC).", "LAK ground state, with core levels and field gradients, in VASP, 2 runs (170 to 171 atoms): 473 to 664 s each on 16 vCPUs (AMD EPYC, Intel Xeon)."]}